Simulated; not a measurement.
{"formula": "CdZnSe2", "space_group": "P-4m2", "property": "point defect", "of": {"defect": "F on Se's site"}, "method": {"name": "HSE06 supercell at one k-point, with the atoms held where r²SCAN+rVV10 left them after a search in PBEsol, and corrected for its size", "program": "VASP 6.6.1, with our DFT code for the band gap and the permittivities, and pydefect 0.10.1 for the correction", "known_error": "Twenty donors' levels were 0.13 eV from measured ones on average, but the eight deeper than 0.1 eV were 0.3 off and the worst 1.2."}, "notes": ["Charges from +1 to −1 were calculated, in a supercell of 48 atoms whose images lie 11.0 Å apart. There, at one mean-value k-point, away from Γ, VASP relaxed nine defect structures with PBEsol, and then, with r²SCAN+rVV10, the best at each charge that the defect held. A relaxation stops, often at its first step in the second functional, once it is predicted to gain under 4 meV more in the first or 8 meV in the second, and that gain is counted. One that runs out of steps may have up to 50 meV left. The size correction (after Kumagai and Oba) uses a static permittivity of 9.6 to 9.8 by axis.", "Only the nearest neighbours are listed, so longer bonds may be left out.", "The remaining notes are on the crystal's structure and ground state.", "The gap in r²SCAN+rVV10 is typically 20 to 30% too narrow, by our tests."], "structure": {"cell": {"a": 4.125, "c": 5.939}, "sites": [["Cd", "1a", 0, 0, 0], ["Zn", "1c", 0.5, 0.5, 0.5], ["Se", "2g", 0, 0.5, 0.2739]], "relaxed_in": "r²SCAN+rVV10", "starting_structure": "a calculated one from the Materials Project"}, "values": {"host_band_gap_eV": 1.84, "stable_charges": [1, -1], "transition_levels": [{"charges": "+1/-1", "above_valence_band_eV": 1.62, "below_conduction_band_eV": 0.22}]}, "ground_state": {"method": "r²SCAN+rVV10", "program": "our DFT code", "energy_above_hull_meV_per_atom": 14, "magnetic_order": "none"}, "notes_on_the_results": {"notes": ["VASP then ran HSE06 on three of the defect's structures and on the perfect cell, with the atoms held. Those are the states that were stable in r²SCAN or might become so, and the hybrid hasn't tested any other charge. The valence-band top is the perfect cell's highest level, moved by r²SCAN's step from its k-point to the true top, and the gap of 1.8 eV is HSE06's by our DFT code.", "As the Fermi level rises through the gap, the defect's charge goes from +1 to −1. (+1/−1) lies 1.62 eV above the valence-band top and 0.22 eV below the conduction-band bottom. It takes more than one electron at once (negative U), and there the charge 0 lies 0.20 eV higher by a hydrogen-like estimate.", "Counting from the valence-band top, the study from r²SCAN+rVV10's energies, in the same gap, has (+1/−1) at 1.38 eV.", "At a charge of +1, it has 2 Zn at 2.03 Å, where Se had 2 Zn at 2.46 Å and 2 Cd at 2.63 Å (of which 2 Cd are now 3.39 to 3.49 Å away), and lies 0.6 Å off the site. At a charge of −1, it has 2 Zn at 2.01 Å, where Se had 2 Zn at 2.46 Å and 2 Cd at 2.63 Å (of which 2 Cd are now 3.00 Å away), and lies 1.2 Å off the site, and 2 Cd atoms have moved 0.7 Å towards the defect's site.", "The remaining notes are on the crystal's structure and ground state.", "Another structure of this formula, one built by analogy in space group I-42d, lies 10 meV per atom below the crystal."]}, "run_times": {"this_property": ["Our DFT code, r²SCAN single point, 2 runs (4 atoms): 8 s (96 k-points) and 8 s (392 k-points) on 4 vCPUs (AMD EPYC).", "Our DFT code, r²SCAN single point with band energies, 3 runs (4 atoms): from 6 s (96 k-points, bands at 3 k-points) to 13 s (245 k-points, bands at 4 k-points) on 4 vCPUs, summing to 28 s.", "Our DFT code, HSE06 single point (4 atoms, 245 k-points): 20 s on 16 vCPUs (AMD EPYC).", "Our DFT code, r²SCAN DFPT Γ-point phonons, permittivity and Born charges with their ground state (4 atoms, 216 k-points, 1,000-point k-mesh for the density and further k-points of its own for the field's response): 3.3 min on 4 vCPUs (Intel Xeon).", "pydefect, finite-size charge corrections, 10 runs: 2 to 3 s each on 4 vCPUs (AMD EPYC), summing to 28 s.", "Its runs, timed or not, include those on the perfect crystal, and the semilocal search for the defect's structures."]}}